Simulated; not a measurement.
{"formula": "Sr2Pd3Ga4Al", "space_group": "P-4m2", "property": "relaxed structure and formation energy", "method": {"name": "r²SCAN", "program": "dft", "known_error": "On alloys and other crystals with few anions or none in our tests, it missed measured formation enthalpies by 0.05 eV per atom and volumes by 1.5% on average. Its competing phases and elements may have used any of our builds. Put on one zero, their energies agreed within 0.13 meV per atom in nine of ten, but about one magnetic run in fifty ended in another state."}, "notes": ["A learned potential took the relaxation's first steps, and DFT finished it. No distortion of lower symmetry was looked for, except any that an order of spins or orbitals brings, so the crystal may be unstable against one.", "The hull is built from a list of measured and predicted phases of these elements, in the same method. Most of those were relaxed by a learned potential and then loosely by DFT, which in a few left the potential's cell as it was.", "In our tests the cohesive energies of 22 transition metals missed by 0.4 eV per atom on average, and a compound carries its elements' errors in proportion.", "The states at the Fermi level are averaged over about 0.1 eV.", "A label such as Pd1 counts that element's sites, in the structure's order.", "Our list of phases has no other structure of this formula, so none was compared."], "structure": {"cell": {"a": 4.315, "c": 10.815}, "sites": [["Sr", "2g", 0, 0.5, 0.2523], ["Pd", "1a", 0, 0, 0], ["Pd", "2g", 0, 0.5, 0.6262], ["Ga", "1c", 0.5, 0.5, 0.5], ["Ga", "1d", 0, 0, 0.5], ["Ga", "2g", 0, 0.5, 0.865], ["Al", "1b", 0.5, 0.5, 0]], "relaxed_in": "r²SCAN", "before_relaxation": {"source": "a calculated one from the Alexandria database", "space_group": "P-4m2", "cell": {"a": 4.321, "c": 11.036}, "sites": [["Sr", "2g", 0, 0.5, 0.2521], ["Pd", "1a", 0, 0, 0], ["Pd", "2g", 0, 0.5, 0.6281], ["Ga", "1c", 0.5, 0.5, 0.5], ["Ga", "1d", 0, 0, 0.5], ["Ga", "2g", 0, 0.5, 0.8635], ["Al", "1b", 0.5, 0.5, 0]]}}, "values": {"formation_energy_eV_per_atom": -0.67, "energy_above_hull_meV_per_atom": 81, "cohesive_energy_eV_per_atom": 3.75, "band_gap_eV": 0.0, "states_at_fermi_level_per_eV_per_atom": 0.53, "unenhanced_sommerfeld_coefficient_mJ_per_K2_per_mol_of_atoms": 1.26, "density_g_per_cm3": 6.6, "volume_Å3_per_atom": 20.13, "magnetic_order": "none", "dimensions_of_bonding": 3, "is_polar": false, "nearest_neighbours_Å": {"Pd–Ga": 2.55, "Ga–Al": 2.6, "Sr–Ga": 3.3}, "neighbours": {"Sr": "8 Ga (4 at 3.30 and 4 at 3.44 Å), 6 Pd (4 at 3.32 and 2 at 3.48 Å) and 2 Al at 3.48 Å", "Pd1": "4 Ga at 2.60 Å, 4 Al at 3.05 Å and 4 Sr at 3.48 Å [distorted cuboctahedron]", "Pd2": "5 Ga (4 at 2.55 and 1 at 2.58 Å) and 4 Sr at 3.32 Å", "Ga1 and Ga2": "4 Pd at 2.55 Å, 4 Ga at 3.05 Å and 4 Sr at 3.44 Å [distorted cuboctahedron]", "Ga3": "3 Pd (1 at 2.58 and 2 at 2.60 Å), 2 Al at 2.60 Å and 4 Sr at 3.30 Å", "Al": "4 Ga at 2.60 Å, 4 Pd at 3.05 Å and 4 Sr at 3.48 Å [distorted cuboctahedron]"}, "lowest_mixture_of_other_formulas": [{"formula": "SrGa2", "space_group": "P6/mmm", "share_of_atoms": 0.4, "formation_energy_eV_per_atom": -0.602, "structure_is_from": "the Materials Project"}, {"formula": "SrPd3Ga2", "space_group": "P6/mmm", "share_of_atoms": 0.4, "formation_energy_eV_per_atom": -0.812, "structure_is_from": "OQMD"}, {"formula": "PdAl", "space_group": "P2_13", "share_of_atoms": 0.2, "formation_energy_eV_per_atom": -0.926, "structure_is_from": "the Materials Project"}], "energy_above_that_mixture_meV_per_atom": 81}, "notes_on_the_results": {"notes": ["The formation energy is relative to fcc Sr (ferromagnetic in r²SCAN, unlike the real metal; the moments lower that metal by about 8 meV per Sr atom), fcc Pd (ferromagnetic in r²SCAN, unlike the real metal; the moments lower that metal by about 10 meV per Pd atom), α-Ga and fcc Al.", "No lower state came from starting with parallel or opposed spins."]}, "run_times": {"relaxation_and_ground_state": ["The learned potential PET-MAD, first guess at the structure, which DFT may not use (10 atoms): 9 s on 4 vCPUs (AMD EPYC).", "r²SCAN single point, 9 runs (10 atoms): from 11 s (192 k-points, light settings) to 29 s (192 k-points, spin-polarised, light settings) on 4 vCPUs (AMD EPYC), summing to 3.3 min.", "r²SCAN single point, 3 runs (20 atoms, spin-polarised, light settings): from 15 s (98 k-points) to 19 s (96 k-points) on 16 vCPUs (AMD EPYC), summing to 51 s.", "r²SCAN relaxation, 2 runs (10 atoms, 5 steps): 12 s (196 k-points) and 18 s (432 k-points) on 16 vCPUs (AMD EPYC).", "r²SCAN single point with band energies (10 atoms, 256 k-points, bands at 121 k-points): 15 s on 16 vCPUs (AMD EPYC).", "Together these used 39 vCPU-minutes."]}}